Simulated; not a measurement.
{"series": "The Ru adatom on Ru (hcp)", "what_changes": "the face", "about": "These values are gathered from the members' own records, and the series may have further members that aren't given here. A pair of members is compared in the methods that have both. The methods disagree on it if two put it in opposite orders, each by more than any stated margin, and it's otherwise too close to tell if one is within that margin. Signs are counted likewise. A percentage is null where the mean size is within the margin. Agreement between methods doesn't show that they're right.", "quantities": [{"quantity": "its migration barrier in the easiest direction, in eV", "methods_and_checks": ["Plane-wave DFT, on the structures of each member's meta-GGA, which began from a learned potential's search. PBEsol and RPBE are single points. A migration barrier is the highest saddle of the lowest route found on which the defect advances without end, over the lowest form that has the same atoms, which needn't lie on that route. The faces are bare and relaxed, and are ideal cuts unless a note says otherwise. A plane's energy here is the mean of an ideal cut's two sides, so a single face of another plane can be lower. This method missed its lab check. The main method differed from 11 measured barriers of a metal's own adatom, on faces of Al, Cu, Ir, Rh and W, by 22% on average (9 too high), and gave no value for 1 more. Our limit for passing is 20%. Vacancies, formation energies and compounds' faces are unchecked."], "members": [{"member": "(0001)", "note": "Its cell has 150 sites. The search found other magnetic states, lower by up to 0.12 eV in r²SCAN. Their energies are used, but their structures weren't relaxed again. r²SCAN tends to overstate metals' magnetism.", "r²SCAN": 0.59, "PBEsol": 0.7, "RPBE": 0.63}, {"member": "(10-10)"}, {"member": "(10-11)", "note": "Its cell has 144 sites. The search found other magnetic states, lower by up to 0.13 eV in r²SCAN. Their energies are used, but their structures weren't relaxed again. r²SCAN tends to overstate metals' magnetism.", "r²SCAN": 1.0, "PBEsol": 1.1, "RPBE": 0.96}, {"member": "(10-12)", "note": "Its cell has 128 sites. Some of its structures, but not all, have moments on the slab's held underside, and their magnetism lowers them by up to 0.28 eV in r²SCAN. So that much of its energies' differences may not be the defect's own. The search found other magnetic states, lower by up to 0.28 eV in r²SCAN. Their energies are used, but their structures weren't relaxed again. r²SCAN tends to overstate metals' magnetism.", "r²SCAN": 0.89, "PBEsol": 1.04, "RPBE": 0.9}, {"member": "(11-20)"}, {"member": "(11-21)"}]}, {"quantity": "its activation energy in the easiest direction, with its effective formation from the bulk at the exact composition, in eV", "methods_and_checks": ["Plane-wave DFT, on the structures of each member's meta-GGA, which began from a learned potential's search. PBEsol and RPBE are single points. A migration barrier is the highest saddle of the lowest route found on which the defect advances without end, over the lowest form that has the same atoms, which needn't lie on that route. The faces are bare and relaxed, and are ideal cuts unless a note says otherwise. A plane's energy here is the mean of an ideal cut's two sides, so a single face of another plane can be lower. This method missed its lab check. The main method differed from 11 measured barriers of a metal's own adatom, on faces of Al, Cu, Ir, Rh and W, by 22% on average (9 too high), and gave no value for 1 more. Our limit for passing is 20%. Vacancies, formation energies and compounds' faces are unchecked."], "members": [{"member": "(0001)", "note": "Its cell has 150 sites. The search found other magnetic states, lower by up to 0.12 eV in r²SCAN. Their energies are used, but their structures weren't relaxed again. r²SCAN tends to overstate metals' magnetism.", "r²SCAN": 1.97, "PBEsol": 2.27, "RPBE": 1.87}, {"member": "(10-10)"}, {"member": "(10-11)", "note": "Its cell has 144 sites. The search found other magnetic states, lower by up to 0.13 eV in r²SCAN. Their energies are used, but their structures weren't relaxed again. r²SCAN tends to overstate metals' magnetism.", "r²SCAN": 1.8, "PBEsol": 2.08, "RPBE": 1.71}, {"member": "(10-12)", "note": "Its cell has 128 sites. Some of its structures, but not all, have moments on the slab's held underside, and their magnetism lowers them by up to 0.28 eV in r²SCAN. So that much of its energies' differences may not be the defect's own. The search found other magnetic states, lower by up to 0.28 eV in r²SCAN. Their energies are used, but their structures weren't relaxed again. r²SCAN tends to overstate metals' magnetism.", "r²SCAN": 1.32, "PBEsol": 1.56, "RPBE": 1.33}, {"member": "(11-20)"}]}]}